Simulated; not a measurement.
{"formula": "CsI", "space_group": "Pm-3m", "property": "relaxed structure and ground state", "method": {"name": "LAK", "program": "VASP 6.6.1", "in_general": "The crystal is relaxed with density functional theory in VASP, a plane-wave PAW code, using LAK, a meta-GGA functional, with spin. DFT starts from a learned potential's guess (PET-MAD or PET-OMat) where that lies near the starting structure, and from the starting structure too where the guess goes far. A few collinear magnetic orders are tried wherever a moment survives, and the relaxation keeps the starting symmetry unless such an order lowers it. All this is at 0 K, for perfectly ordered crystals, without zero-point energy, spin–orbit coupling, a Hubbard U or long-range dispersion forces. VASP gives the energies, forces and stresses, and our own optimiser moves the atoms and the cell, with the stress corrected for the finite cutoff.", "caveats": ["Spin–orbit coupling, which is left out, may narrow this gap. In our tests on 207 iodides, pooled over methods from PBE and r²SCAN to hybrids and G₀W₀, it took 0.2 eV off the gap in the median, and up to 0.5."]}, "values": {"volume_Å3_per_atom": 49.29, "density_g_per_cm3": 4.38, "formation_energy_eV_per_atom": -1.743, "band_gap_eV": 4.49, "least_direct_gap_eV": 4.58, "magnetic_order": "none"}, "structure": {"cell": {"a": 4.62}, "sites": [["Cs", "1a", 0, 0, 0], ["I", "1b", 0.5, 0.5, 0.5]], "relaxed_in": "LAK", "starting_structure": "a measured one from the Crystallography Open Database", "before_relaxation": {"space_group": "Pm-3m", "cell": {"a": 4.567}, "sites": [["Cs", "1a", 0, 0, 0], ["I", "1b", 0.5, 0.5, 0.5]]}}, "measured": ["Measured at an unlisted temperature: a = 4.567 Å (Wyckoff, Crystal Structures, volume 1, 1963; COD 9008790). The relaxed volume is 3.5% larger."], "notes_on_the_results": {"notes": ["Relaxed CsI: space group Pm-3m, 2 atoms in the primitive cell, 49.29 Å³ per atom, 4.38 g/cm³", "Neighbours: Cs has 8 I at 4.00 Å [CsI₈ cube]. I has 8 Cs at 4.00 Å.", "Formation energy: −1.743 eV per atom, from bcc Cs (space group Im-3m) and solid I₂ (space group Cmce).", "Magnetism: no moments survive from a start with parallel spins.", "Band gap (LAK): 4.49 eV, indirect, from M to Γ. The least direct gap is 4.58 eV, at Γ. Spin–orbit coupling, which is left out, may narrow this gap. In our tests on 207 iodides, pooled over methods from PBE and r²SCAN to hybrids and G₀W₀, it took 0.2 eV off the gap in the median, and up to 0.5."]}, "run_times": {"this_calculation": ["VASP, LAK single point (2 atoms, 54 k-points, spin-polarised, light settings): 29 s on 4 vCPUs (Intel Xeon).", "The learned potential PET-OMat, finite-difference Hessian to precondition DFT's relaxation, 2 runs (2 atoms): 7 to 9 s each on 4 vCPUs.", "VASP, LAK relaxation, 2 runs (2 atoms, 3 steps): 70 s (54 k-points) and 94 s (256 k-points) on 4 vCPUs (Intel Xeon).", "VASP, LAK single point with band energies (2 atoms, 5×5×5 k-mesh, bands at 42 k-points): 90 s on 4 vCPUs (Intel Xeon).", "Together these used 20 vCPU-minutes."]}}